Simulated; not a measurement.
{"formula": "DyCuGe", "space_group": "P6_3mc", "property": "sound speeds, the Debye temperature, and rough estimates of the thermal conductivity", "method": {"name": "Christoffel's equation for sound, starting from the crystal as relaxed in vdW-DF2", "program": "VASP 6.6.1", "run_in": "vdW-DF2", "by_quantity": ["Debye temperature, longitudinal speed of sound, transverse speed of sound: vdW-DF2, from the elastic constants"], "in_general": "The elastic constants, from strained cells in the ground state's own method, give the speeds and the Debye temperature. Cahill's model gives the conductivity of a glass, and Slack's formula a rough one for the crystal, with no scattering calculated and the anharmonicity guessed from Poisson's ratio. In our test on 51 measured crystals, with r²SCAN's elastic constants, Slack's was typically off by a factor of 2.6, either way. The ground state's own program gives the stresses. Our own scripts fit the elastic constants to them, and apply the published formulas.", "caveats": ["Our PAW files hold the 4f electrons of Dy in the core, as those of a trivalent ion, so its 4f moments and levels are left out unless a method treats that shell by name."]}, "values": {"longitudinal_sound_speed_of_a_polycrystal_in_km/s": 4.01, "shear_sound_speed_of_a_polycrystal_in_km/s": 2.27, "Debye_mean_of_the_sound_speeds_in_km/s": 2.5, "highest_sound_speed_in_any_direction_in_km/s": 4.26, "lowest_sound_speed_in_any_direction_in_km/s": 1.83, "acoustic_impedance_of_a_polycrystal_in_MRayl": 32.2, "Debye_temperature_from_the_elastic_constants_in_K": 272, "least_lattice_thermal_conductivity_at_300_K_by_Cahill's_model_in_W/(m_K)": 0.6, "lattice_thermal_conductivity_at_300_K_by_Slack's_formula_in_W/(m_K)": null}, "structure": {"cell": {"a": 4.361, "c": 7.508}, "sites": [["Dy", "2a", 0, 0, 0], ["Cu", "2b", "1/3", "2/3", 0.2212], ["Ge", "2b", "1/3", "2/3", 0.774]], "relaxed_in": "vdW-DF2", "starting_structure": "a calculated one from the Materials Project"}, "notes_on_the_results": {"notes": ["Sound, from the elastic constants by VASP's vdW-DF2: in a polycrystal 4.01 km/s lengthwise and 2.27 in shear, from a bulk modulus of 74.1 GPa, a shear modulus of 41.2 GPa and a density of 8.02 g/cm³. Its acoustic impedance is 32.2 MRayl.", "The three waves' speeds in km/s are 4.23, 2.52 and 2.37 along a; 3.21, 2.52 and 2.52 along c. Over all directions they range from 1.83 to 4.26.", "Debye temperature: 272 K, from a mean speed of 2.50 km/s, which is over the single crystal's directions and weights the slowest waves most.", "Cahill's model gives 0.60 W/(m K) at 300 K for the conductivity that its lattice would have as a glass, which is roughly the least that it could have.", "In vdW-DF2 it is a metal, whose electrons carry and scatter heat, so Slack's estimate is left out."]}, "run_times": {"this_calculation": ["The learned potential PET-OMat, finite-difference Hessian to precondition DFT's relaxation, 4 runs (6 atoms): 9 to 12 s each on 4 vCPUs (Intel Xeon), summing to 41 s.", "VASP, vdW-DF2 relaxation in a fixed cell for the elastic constants, 4 runs (6 atoms, 2,304 k-points): from 5.7 min to 25 min (both of those: 3 steps) on 16 vCPUs, summing to 56 min.", "Together these used 15 vCPU-hours."]}}